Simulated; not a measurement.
{"formula": "YAgBi2S5", "space_group": "Cmc2_1", "property": "electronic permittivity and Born charges", "method": {"name": "HSE06 perturbation theory, with the ions held, on the structure from r²SCAN+rVV10", "program": "dft", "known_error": "In our tests of HSE06 on 19 crystals without moments, the electronic permittivity was typically 2% from the measured one, and at worst 35% too low."}, "notes": ["The structure's stability wasn't tested in HSE06.", "The remaining notes are on the crystal's structure and ground state.", "The ground state's two gaps alone don't show whether spin–orbit coupling has inverted the bands.", "r²SCAN+rVV10 puts Cu's and Ag's filled d levels too high, so such a compound's gap is typically 0.6 to 1.1 eV too narrow, and can close.", "With spin–orbit coupling a gap in r²SCAN+rVV10 is usually too narrow, unless the bands are inverted, so it needn't be nearer the real one than the gap without."], "caution": "Some of these results are doubtful; see the notes after them.", "values": {"electronic_permittivity": null, "refractive_index": null, "principal_refractive_indices": null, "birefringence": null, "reflectance_below_the_gap": null, "electronic_polarisability_Å3_per_formula_unit": null, "electronic_permittivity_tensor": null, "born_charges_e": null}, "structure": {"cell": {"a": 4.001, "b": 17.246, "c": 12.739}, "sites": [["Ag", "4a", 0, 0.0488, 0], ["Y", "4a", 0, 0.2949, 0.4636], ["Bi", "4a", 0, 0.3635, 0.7813], ["Bi", "4a", 0, 0.3932, 0.1983], ["S", "4a", 0, -0.0064, 0.1751], ["S", "4a", 0, 0.1368, 0.4231], ["S", "4a", 0, 0.1953, 0.1046], ["S", "4a", 0, 0.2141, 0.8092], ["S", "4a", 0, 0.4433, 0.3885]], "relaxed_in": "r²SCAN+rVV10", "starting_structure": "a calculated one from the Alexandria database"}, "ground_state": {"method": "r²SCAN+rVV10", "program": "dft", "energy_above_hull_meV_per_atom": 62, "magnetic_order": "none"}, "notes_on_the_results": {"notes": ["Those differ slightly, which adds to the error of any difference between the runs, and can by itself fail a check.", "The numbers that follow are only as calculated, and are too unsure to count as results. The response to a field didn't converge with the k-points of our usual mesh, and no finer one was run.", "Electronic permittivity ε∞, with the ions held: 8.75 along a, 7.58 along b and 7.14 along c, with a mean of 7.82. Well below the gap and above the vibrations, the mean gives a refractive index of 2.797, and the birefringence is 0.286. Light that passes straight through the layers has indices of 2.671 and 2.958, which differ by 0.286.", "Born charges in e, as means over directions, with their range over an element's sites: Ag +0.92, Y +3.59, Bi +4.09 to +4.48, S −3.11 to −1.94.", "Where the gap without exact exchange is narrow or closed, as it is here, HSE06's electronic permittivity can be far off.", "Spin–orbit coupling may invert the bands, and these values, which leave it out, could then be far off.", "The remaining notes are on the crystal's structure and ground state.", "The crystal's relaxation moved far from the starting structure."]}, "run_times": {"this_property": ["HSE06 single point (18 atoms, 20 k-points): 48 s on 16 vCPUs (Intel Xeon).", "HSE06 DFPT permittivity and Born charges with their ground state (18 atoms, 20 k-points): 23 min on 32 vCPUs (Intel Xeon).", "r²SCAN DFPT permittivity and Born charges with their ground state (18 atoms, 20 k-points): 1.9 min on 16 vCPUs (Intel Xeon).", "r²SCAN DFPT permittivity and Born charges with their ground state (18 atoms, 81 k-points, 300-point k-mesh for the density and further k-points of its own for the field's response): 3.4 min on 16 vCPUs (Intel Xeon).", "Together these used 14 vCPU-hours."]}}